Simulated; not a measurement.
{"title": "Surface group's replacement, on hydroxylated β-Ga₂O₃(010), with 5.8 terminal OH and 5.8 bridging OH per nm²: NH₃ replaces a surface OH with NH₂, releasing H₂O", "sort": "surface group's replacement", "process": "Steps of this sort occur in a surface's treatment before or during atomic layer deposition. These molecules and this surface are one of many combinations that were calculated for comparison, and need not be a working process.", "equation": "OH* + NH₃ → NH₂* + H₂O", "notation": "A star marks what is bound to the surface.", "surface": "hydroxylated β-Ga₂O₃(010), with 5.8 terminal OH and 5.8 bridging OH per nm²", "molecules": ["NH₃, ammonia", "H₂O, water"], "series": [{"series": "on several surfaces: NH₃ replaces a surface OH with NH₂, releasing H₂O", "what_changes": "the surface", "here": "hydroxylated β-Ga₂O₃(010), with 5.8 terminal OH and 5.8 bridging OH per nm²"}, {"series": "on hydroxylated β-Ga₂O₃(010), with 5.8 terminal OH and 5.8 bridging OH per nm²: HY replaces a surface OH with Y, releasing H₂O", "what_changes": "the molecule HY", "here": "NH₃"}], "method": {"slab": "The slab was cut from the bulk crystal, with 6 planes, of which the lowest 2 are held. Water was split on it, at places that were sought with the learned potential PET-MAD and ranked in r²SCAN+rVV10. Its back has the same ending, which is held too. The cell has r²SCAN+rVV10's own lattice constants. For this record DFT relaxed all but the 64 held atoms of the slab's 168 (Ga₄₈H₃₂O₈₈), in a periodic cell of 11.59 by 12.21 Å at 104° (1.37 nm²) that is 27.5 Å high.", "dft": "Plane-wave PAW DFT in our DFT code, with a cutoff of 540 eV (around which the plane waves fade out), the Γ point alone, Gaussian smearing of 0.01 eV and a dipole correction. Each gas is one molecule in a box, at the same cutoff. Structures were converged on r²SCAN+rVV10's own forces, to 0.03 eV/Å unless a doubt says otherwise, by our optimiser, in which a learned potential only chooses the next point. Each energy is then a single point with a search for lower electronic states, magnetic ones included. The values in HSE06-D3(BJ), rev-vdW-DF2, RPBE and ωB97M-V are such single points on r²SCAN+rVV10's structures, and not those methods' own minima or saddles. RPBE has no dispersion term, so can put a state that dispersion binds, as it does a large adsorbed molecule, far too high.", "search": "Paths were searched with the potential PET-MAD (PET-MAD-S 1.6, learned from r²SCAN without spin), with D3(BJ) added. From 8 choices of reacting atoms it relaxed 218 poses with the bonds half made, tried to climb from 32 of them to saddles, and drove the bonds from 20 other starts, and found 34 paths, repeats included. The choices were of these sorts: in place of an OH bonded to one Ga, with the molecule's hydrogen going straight to the OH; in place of an OH bonded to one Ga, with the molecule's proton passed on by an OH bonded to one Ga; at a Ga atom bonded to five O, beside an OH bonded to one Ga, with the molecule's hydrogen going straight to the OH; in place of an OH bonded to one Ga, with the molecule's proton passed on by an OH bonded to two Ga. A second learned potential made 150 further searches for saddles and relaxed 200 poses of the adsorbed gas. The path that is given began as the second potential's proposal. 5 of the lowest paths were then tried in DFT. The record gives one that runs downhill from the gas if there is one, and otherwise the lowest, preferring those without side reactions. Each saddle has a negative curvature in DFT, and was followed down on both sides. A lower path, or another reaction altogether, may exist. Any barrier between the gas and the path's start wasn't searched for in DFT.", "zero_point_terms": "They are harmonic, from the vibrations of 12 atoms at and around the reacting bonds, with all the others held. Each is for r²SCAN+rVV10's own states, and needn't suit a method whose value is between others.", "warnings": "The optimiser's points go through the program's interface for dynamics, which can warn of a trajectory's energy whenever the search jumps to an unrelated structure. A real change of electronic state at a given structure shows against its single point, and is then listed as a doubt."}, "known_errors": ["This sort of step hasn't been checked against measurements. Where 17 of our saddles' energies from the gas were set against experiments, mostly for small molecules on silicon and metals, r²SCAN+rVV10 was off by 0.38 eV on average (70% of their mean size), and too low in 16. On the same structures the error was 0.30 eV (55%) in rev-vdW-DF2, 0.28 eV (51%) in RPBE.", "In 97 random steps of this kind, searched with one potential, a second search with twice the tries found a path more than 0.1 eV lower, or one with no barrier, in 16, where barriers averaged 0.9 eV. Three slower ones hadn't ended, and neither search can find a mechanism that wasn't among its routes.", "On our structures, mostly of non-metals, VASP's single points repeated 133 of r²SCAN+rVV10's barriers to 0.008 eV on average (1% of their mean size), and 159 reaction energies to 0.012 eV (1%). A finer k-mesh moved such values by under 0.01 eV on average (under 1%), and by 0.17 eV at most.", "Energies are electronic ones, extrapolated to no smearing, with no zero-point, thermal or entropy terms and no spin–orbit coupling. They hold for this slab and coverage, and the slab's size wasn't varied for this case."], "doubts": ["Some of these results are doubtful; see the notes after them."], "reacting_bonds": {"site_and_mechanism": "in place of an OH bonded to one Ga, with the molecule's hydrogen going straight to the OH", "bonds_to_form": ["H170–O155", "Ga127–N169"], "bonds_to_break": ["N169–H170"], "bonds_free_to_break_or_stay": ["Ga127–O155"]}, "outcome": "One saddle was found on the path. The path's largest rise is from the adsorbed complex to the products apart.", "values": [{"quantity": "barrier", "definition": "The energy of the saddle less that of the adsorbed complex. The path itself starts 0.09 eV above the latter, and no barrier between those two was calculated.", "eV": {"r²SCAN+rVV10": 1.12, "HSE06-D3(BJ)": 1.08, "rev-vdW-DF2": 1.03, "RPBE": 0.99, "ωB97M-V": 1.19}, "agreement": "The slab's 4 methods with dispersion span 0.16 eV, or 14% of r²SCAN+rVV10's value.", "zero_point_term_to_add_eV": {"r²SCAN+rVV10": -0.15}}, {"quantity": "saddle's energy from the gas", "definition": "The energy of the saddle less that of the reactants apart. It's negative where the saddle lies below the gas's level.", "eV": {"r²SCAN+rVV10": -0.08, "HSE06-D3(BJ)": -0.01, "rev-vdW-DF2": 0.0, "RPBE": 0.57, "ωB97M-V": 0.05}, "agreement": "The slab's 4 methods with dispersion disagree on the sign, and span 0.13 eV. RPBE, without dispersion, has the opposite sign to r²SCAN+rVV10.", "zero_point_term_to_add_eV": {"r²SCAN+rVV10": -0.01}}, {"quantity": "reverse barrier", "definition": "The energy of the saddle less that of the path's end.", "eV": {"r²SCAN+rVV10": 0.22, "HSE06-D3(BJ)": 0.3, "rev-vdW-DF2": 0.28, "RPBE": 0.4, "ωB97M-V": 0.28}, "agreement": "The slab's 4 methods with dispersion span 0.08 eV, or 36% of r²SCAN+rVV10's value.", "zero_point_term_to_add_eV": {"r²SCAN+rVV10": -0.09}}, {"quantity": "largest rise", "definition": "Each method's own largest rise from one state to a later one, between the reactants and the products, among the states that it calculated. In r²SCAN+rVV10 it's from the adsorbed complex to the products apart.", "eV": {"r²SCAN+rVV10": 1.51, "HSE06-D3(BJ)": 1.36, "rev-vdW-DF2": 1.28, "RPBE": 0.99, "ωB97M-V": 1.47}, "agreement": "The slab's 4 methods with dispersion span 0.23 eV, or 15% of r²SCAN+rVV10's value.", "zero_point_term_to_add_eV": {"r²SCAN+rVV10": -0.16}}, {"quantity": "adsorption energy", "definition": "The energy of the adsorbed complex less that of the reactants apart. It's negative where the gas binds, before it reacts. Only places near the reacting sites were searched.", "eV": {"r²SCAN+rVV10": -1.2, "HSE06-D3(BJ)": -1.09, "rev-vdW-DF2": -1.03, "RPBE": -0.42, "ωB97M-V": -1.14}, "agreement": "The slab's 4 methods with dispersion agree on the sign, and span 0.17 eV, or 14% of r²SCAN+rVV10's value. RPBE, without dispersion, has the same sign as r²SCAN+rVV10.", "zero_point_term_to_add_eV": {"r²SCAN+rVV10": 0.14}}, {"quantity": "reaction energy", "definition": "The energy of the products apart less that of the reactants apart. It's negative where the step releases energy. The surface after was relaxed from this path's end, and may not be in its lowest form.", "eV": {"r²SCAN+rVV10": 0.31, "HSE06-D3(BJ)": 0.27, "rev-vdW-DF2": 0.24, "RPBE": 0.31, "ωB97M-V": 0.33}, "agreement": "The slab's 4 methods with dispersion agree on the sign, and span 0.09 eV, or 29% of r²SCAN+rVV10's value. RPBE, without dispersion, has the same sign as r²SCAN+rVV10.", "zero_point_term_to_add_eV": {"r²SCAN+rVV10": -0.02}}, {"quantity": "reaction energy before anything leaves", "definition": "The energy of the path's end less that of the reactants apart.", "eV": {"r²SCAN+rVV10": -0.31, "HSE06-D3(BJ)": -0.31, "rev-vdW-DF2": -0.28, "RPBE": 0.17, "ωB97M-V": -0.23}, "agreement": "The slab's 4 methods with dispersion agree on the sign, and span 0.08 eV, or 26% of r²SCAN+rVV10's value. RPBE, without dispersion, has the opposite sign to r²SCAN+rVV10.", "zero_point_term_to_add_eV": {"r²SCAN+rVV10": 0.07}}, {"quantity": "desorption energy of what leaves", "definition": "The energy of the products apart less that of the path's end. It includes the surface's relaxation afterwards, and no barrier to it was searched for.", "eV": {"r²SCAN+rVV10": 0.62, "HSE06-D3(BJ)": 0.59, "rev-vdW-DF2": 0.52, "RPBE": 0.14, "ωB97M-V": 0.56}, "agreement": "The slab's 4 methods with dispersion agree on the sign, and span 0.10 eV, or 16% of r²SCAN+rVV10's value. RPBE, without dispersion, has the same sign as r²SCAN+rVV10.", "zero_point_term_to_add_eV": {"r²SCAN+rVV10": -0.09}}], "rate_constants": {"about": "log₁₀ of rates in s⁻¹ over one saddle at one site, by harmonic transition-state theory. Each takes its method's energies, and r²SCAN+rVV10's quantum vibrations of the atoms that the zero-point terms cover, with those under 50 cm⁻¹ raised to that. The spread is that of the methods with dispersion. It isn't the whole error, since tunnelling, other paths, anharmonic motion and the other atoms' entropy are left out. None is given where a barrier is too low for the theory, or from a molecule that the method binds by under 3kT. They haven't been checked against measurements, and aren't rates of growth or etching.", "tables": [{"of": "From the gas over the saddle. It's for a free site and an ideal gas at 1 Torr, and holds while adsorbed molecules mostly desorb again. None is given where they would mostly fill the site. The products lie above this saddle, so the whole step can be far slower.", "rates": [{"celsius": 200, "log10_per_second": {"r²SCAN+rVV10": null, "HSE06-D3(BJ)": 2.4, "rev-vdW-DF2": 2.3, "RPBE": -3.8, "ωB97M-V": 1.8}}, {"celsius": 300, "log10_per_second": {"r²SCAN+rVV10": 3.0, "HSE06-D3(BJ)": 2.4, "rev-vdW-DF2": 2.3, "RPBE": -2.8, "ωB97M-V": 1.8}, "spread_in_decades": 1.2}, {"celsius": 400, "log10_per_second": {"r²SCAN+rVV10": 2.9, "HSE06-D3(BJ)": 2.4, "rev-vdW-DF2": 2.3, "RPBE": -2.0, "ωB97M-V": 1.9}, "spread_in_decades": 1.0}]}, {"of": "From the adsorbed complex over the saddle. The molecule can desorb instead, so this doesn't rank gases by how readily they react. The products lie above this saddle, so the whole step can be far slower.", "rates": [{"celsius": 100, "log10_per_second": {"r²SCAN+rVV10": -0.3, "HSE06-D3(BJ)": 0.3, "rev-vdW-DF2": 0.9, "RPBE": 1.4, "ωB97M-V": -1.2}, "spread_in_decades": 2.1}, {"celsius": 200, "log10_per_second": {"r²SCAN+rVV10": 2.5, "HSE06-D3(BJ)": 3.0, "rev-vdW-DF2": 3.5, "RPBE": 3.9, "ωB97M-V": 1.8}, "spread_in_decades": 1.7}, {"celsius": 300, "log10_per_second": {"r²SCAN+rVV10": 4.4, "HSE06-D3(BJ)": 4.7, "rev-vdW-DF2": 5.1, "RPBE": 5.5, "ωB97M-V": 3.8}, "spread_in_decades": 1.3}, {"celsius": 400, "log10_per_second": {"r²SCAN+rVV10": 5.7, "HSE06-D3(BJ)": 6.0, "rev-vdW-DF2": 6.3, "RPBE": 6.6, "ωB97M-V": 5.2}, "spread_in_decades": 1.1}]}, {"of": "Backwards from the path's end over the saddle. The molecule can desorb instead, so this doesn't rank gases by how readily they react.", "rates": [{"celsius": 100, "log10_per_second": {"r²SCAN+rVV10": 10.5, "HSE06-D3(BJ)": 9.5, "rev-vdW-DF2": 9.8, "RPBE": null, "ωB97M-V": 9.8}, "spread_in_decades": 1.0}, {"celsius": 200, "log10_per_second": {"r²SCAN+rVV10": 10.9, "HSE06-D3(BJ)": 10.1, "rev-vdW-DF2": 10.4, "RPBE": null, "ωB97M-V": 10.4}, "spread_in_decades": 0.8}, {"celsius": 300, "log10_per_second": {"r²SCAN+rVV10": 11.2, "HSE06-D3(BJ)": 10.5, "rev-vdW-DF2": 10.7, "RPBE": null, "ωB97M-V": 10.8}, "spread_in_decades": 0.7}, {"celsius": 400, "log10_per_second": {"r²SCAN+rVV10": 11.4, "HSE06-D3(BJ)": 10.8, "rev-vdW-DF2": 11.0, "RPBE": null, "ωB97M-V": 11.0}, "spread_in_decades": 0.6}]}]}, "notes": ["A separate search over sites and conformers found no product of this equation alone that lies more than 0.05 eV below this path's."], "states": {"about": "All of these are r²SCAN+rVV10's, unless a key names another method. An atom's number is its place in the cell, and a bonded neighbour is any atom within about 1.3 times the sum of the covalent radii, which at a saddle can be a mere contact. Energies count from the surface before the step, with any arriving gas far away. An imaginary wavenumber is from DFT's curvature along a direction that the optimiser's model gave, so its size is a lower limit. Stiff vibrations are the harmonic ones above 1300 cm⁻¹, of the atoms around the reacting bonds alone. A slab's gap and edges are those of the whole thin slab at its k-points, surface states and underside included, so they aren't the material's own. Where a molecule has no bound empty level, its LUMO is a state of its box. The dipole is the whole cell's, and is positive where its positive end is on top.", "in_order": [{"state": "the surface before the step", "is": "a minimum", "lengths_Å": {"Ga127–O155": 1.86}, "stiff_vibrations_per_cm": [3319, 3830], "bonded_neighbours_Å": {"Ga127": "O155 1.86, O129 1.88, O107 1.88, O135 1.94, O112 2.06", "O155": "H161 0.96, Ga127 1.86"}, "bader_charges_e": {"Ga127": 2.0, "O155": -1.25}, "gap_eV": {"r²SCAN+rVV10": 3.46, "HSE06-D3(BJ)": 4.69}, "band_edges_from_the_vacuum_eV": {"r²SCAN+rVV10": {"highest_filled": -6.92, "lowest_empty": -3.46}, "HSE06-D3(BJ)": {"highest_filled": -7.78, "lowest_empty": -3.09}}, "dipole_e_Å": -0.04}, {"state": "the arriving gas", "is": "a molecule of NH₃", "lengths_Å": {"N169–H170": 1.01}, "stiff_vibrations_per_cm": [1670, 1671, 3475, 3592, 3594], "bonded_neighbours_Å": {"N169": "H172 1.01, H170 1.01, H171 1.01", "H170": "N169 1.01"}, "bader_charges_e": {"N169": -1.05, "H170": 0.35}, "homo_lumo_gap_eV": {"r²SCAN+rVV10": 6.23, "HSE06-D3(BJ)": 6.76}}, {"state": "the adsorbed complex", "is": "a minimum off the path, the lowest that was found with the gas whole, which may lie at another site", "energy_eV": -1.2, "lengths_Å": {"N169–H170": 1.02, "N169–Ga126": 2.1, "H171–Ga126": 2.62}, "stiff_vibrations_per_cm": [1630, 1678, 3203, 3368, 3502, 3572, 3828], "bonded_neighbours_Å": {"Ga126": "O131 1.93, O154 1.94, O106 1.95, O138 1.98, O114 2.10, N169 2.10", "N169": "H172 1.01, H171 1.02, H170 1.02, Ga126 2.10", "H170": "N169 1.02", "H171": "N169 1.02"}, "bader_charges_e": {"Ga126": 2.02, "N169": -1.13, "H170": 0.46, "H171": 0.39, "sum over the atoms from the gas": 0.12}, "gap_eV": {"r²SCAN+rVV10": 3.49, "HSE06-D3(BJ)": 4.71}, "dipole_e_Å": 0.27, "other_bonds_since_the_reactants": "Ga126–N169 formed"}, {"state": "the path's start", "is": "a minimum", "energy_eV": -1.11, "lengths_Å": {"H170–O155": 2.77, "Ga127–N169": 2.09, "N169–H170": 1.01, "Ga127–O155": 1.89}}, {"state": "the saddle", "is": "a saddle", "energy_eV": -0.08, "lengths_Å": {"H170–O155": 1.11, "Ga127–N169": 1.95, "N169–H170": 1.45, "Ga127–O155": 2.24}, "angles_deg": {"N169–H170–O155": 143, "Ga127–O155–H170": 70, "H170–N169–Ga127": 76, "O155–Ga127–N169": 71}, "imaginary_wavenumber_per_cm": 447, "stiff_vibrations_per_cm": [1527, 1557, 1808, 3070, 3515, 3611, 3719], "bonded_neighbours_Å": {"Ga127": "O129 1.94, O107 1.96, O135 1.98, O112 2.02, O155 2.24, N169 1.95", "O155": "H161 0.97, H170 1.11, Ga127 2.24", "N169": "H172 1.01, H171 1.01, Ga127 1.95", "H170": "O155 1.11"}, "bader_charges_e": {"Ga127": 1.98, "O155": -1.26, "N169": -1.27, "H170": 0.6}, "gap_eV": {"r²SCAN+rVV10": 3.07, "HSE06-D3(BJ)": 4.14}, "dipole_e_Å": -0.04}, {"state": "the path's end", "is": "a minimum", "energy_eV": -0.31, "lengths_Å": {"H170–O155": 1.01, "Ga127–N169": 1.89, "N169–H170": 1.73, "Ga127–O155": 3.7}, "stiff_vibrations_per_cm": [1571, 1706, 2910, 3082, 3496, 3582, 3740], "bonded_neighbours_Å": {"Ga127": "N169 1.89, O107 1.91, O129 1.94, O135 1.98, O112 2.01", "O155": "H161 0.97, H170 1.01", "N169": "H171 1.01, H172 1.01, Ga127 1.89", "H170": "O155 1.01"}, "bader_charges_e": {"Ga127": 1.94, "O155": -1.22, "N169": -1.27, "H170": 0.61}, "gap_eV": {"r²SCAN+rVV10": 3.09, "HSE06-D3(BJ)": 4.15}, "dipole_e_Å": -0.13}, {"state": "the surface after the step", "is": "a minimum", "lengths_Å": {"Ga127–N169": 1.91}, "stiff_vibrations_per_cm": [1567, 2991, 3499, 3585], "bonded_neighbours_Å": {"Ga127": "O107 1.88, O129 1.91, O135 1.97, O112 2.09, N169 1.91", "N169": "H172 1.01, H171 1.01, Ga127 1.91"}, "bader_charges_e": {"Ga127": 1.94, "N169": -1.27}, "gap_eV": {"r²SCAN+rVV10": 3.25, "HSE06-D3(BJ)": 4.31}, "band_edges_from_the_vacuum_eV": {"r²SCAN+rVV10": {"highest_filled": -6.65, "lowest_empty": -3.4}, "HSE06-D3(BJ)": {"highest_filled": -7.35, "lowest_empty": -3.04}}, "dipole_e_Å": 0.0}, {"state": "the leaving gas", "is": "a molecule of H₂O", "lengths_Å": {"H170–O155": 0.96}, "stiff_vibrations_per_cm": [1642, 3811, 3913], "bonded_neighbours_Å": {"O155": "H161 0.96, H170 0.96", "H170": "O155 0.96"}, "bader_charges_e": {"O155": -1.13, "H170": 0.57}, "homo_lumo_gap_eV": {"r²SCAN+rVV10": 7.22, "HSE06-D3(BJ)": 7.97}}]}, "structures": {"about": "Positions in Å of the reacting groups and the atoms that hold them, with the vacuum along +z. The slab is periodic in its plane, so two bonded atoms may be printed a cell apart. The minima and saddles are r²SCAN+rVV10's.", "the path's start": "O107 4.44 7.84 14.09; O112 7.05 7.95 14.18; Ga127 5.56 7.83 15.71; O129 5.80 9.75 15.56; O135 5.81 5.86 15.69; O155 4.14 7.65 16.94; H161 3.51 8.37 16.85; N169 6.97 7.85 17.25; H170 6.59 8.43 17.98; H171 7.11 6.92 17.61; H172 7.87 8.24 16.97", "the saddle": "O107 4.47 7.83 14.14; O112 7.07 7.95 14.18; Ga127 5.71 7.83 15.66; O129 5.80 9.76 15.53; O135 5.77 5.86 15.67; O155 3.98 7.68 17.08; H161 3.44 8.48 17.06; N169 6.37 7.84 17.49; H170 4.93 7.80 17.64; H171 6.92 7.05 17.78; H172 6.84 8.69 17.78", "the path's end": "O107 4.43 7.86 14.12; O112 7.06 7.94 14.21; Ga127 5.62 7.84 15.61; O129 5.83 9.77 15.53; O135 5.81 5.87 15.65; O155 2.46 7.55 17.52; H161 2.21 8.38 17.10; N169 5.17 7.85 17.45; H170 3.46 7.68 17.62; H171 5.52 7.04 17.95; H172 5.52 8.68 17.92"}, "notes_on_the_results": {"doubts": ["In the adsorbed complex, from which the barrier counts, the gas is bonded to Ga126 and not to the reacting site. It binds there by 1.20 eV in r²SCAN+rVV10, so much of that value may be its release, and not the reaction's own barrier."]}, "run_times": ["search for the step's paths with the learned potential PET-MAD and D3(BJ) (172 atoms): 4,013 s on 16 vCPUs (AMD EPYC).", "first guesses at the step's saddles with the learned potential PET-MAD and D3(BJ) (172 atoms): 682 s on 16 vCPUs (Intel Xeon).", "searches for saddles and their ends with a learned potential, and not DFT, 3 runs (172 atoms): 17 to 231 s each on one shared H100.", "turning groups about their bonds, with no energies: 3 s on 4 vCPUs (Intel Xeon).", "relaxations with a learned potential, and not DFT, 2 runs (169 to 172 atoms): 53 to 66 s each on one shared H100.", "checks of the proposed structures with the learned potential PET-MAD and D3(BJ), 2 runs (172 atoms): 43 to 323 s each on 8 vCPUs (AMD EPYC, Intel Xeon).", "r²SCAN+rVV10 relaxation in our DFT code, with the learned potential PET-MAD choosing the steps, 11 runs (168 to 172 atoms): 39 to 322 s each on 16 vCPUs (AMD EPYC, Intel Xeon).", "r²SCAN+rVV10 single point in our DFT code, with a search for lower electronic states, 14 runs (168 to 172 atoms): 55 to 308 s each on 16 vCPUs (AMD EPYC, AMD EPYC 9755, Intel Xeon).", "r²SCAN+rVV10 relaxation of a molecule in our DFT code, with the learned potential PET-MAD choosing the steps, 2 runs (3 to 4 atoms): 14 to 45 s each on 8 vCPUs (AMD EPYC, Intel Xeon).", "r²SCAN+rVV10 single point of a molecule in our DFT code, with a search for lower electronic states, 2 runs (3 to 4 atoms): 14 to 18 s each on 8 vCPUs (AMD EPYC).", "r²SCAN+rVV10 search for saddles and their ends in our DFT code, with the learned potential PET-MAD choosing the steps (172 atoms): 1,408 s on 16 vCPUs (AMD EPYC).", "search for the lowest product with the learned potential PET-MAD and D3(BJ) (172 atoms): 808 s on 16 vCPUs (AMD EPYC).", "rev-vdW-DF2 single point of a molecule in our DFT code, with a search for lower electronic states, 2 runs (3 to 4 atoms): 10 to 22 s each on 8 vCPUs (AMD EPYC, AMD EPYC 9755).", "RPBE single point of a molecule in our DFT code, with a search for lower electronic states, 2 runs (3 to 4 atoms): 6 to 10 s each on 8 vCPUs (AMD EPYC, Intel Xeon).", "HSE06-D3(BJ) single point of a molecule in our DFT code, with a search for lower electronic states, 2 runs (3 to 4 atoms): 11 to 13 s each on 8 vCPUs (AMD EPYC, Intel Xeon).", "ωB97M-V single point of a molecule in our DFT code, with a search for lower electronic states, 2 runs (3 to 4 atoms): 31 to 55 s each on 8 vCPUs (AMD EPYC, Intel Xeon).", "rev-vdW-DF2 single point in our DFT code, with a search for lower electronic states (168 atoms): 60 s on 16 vCPUs (AMD EPYC).", "RPBE single point in our DFT code, with a search for lower electronic states (168 atoms): 49 s on 16 vCPUs (Intel Xeon).", "HSE06-D3(BJ) single point in our DFT code, with a search for lower electronic states (168 atoms): 18 s on one H200.", "ωB97M-V single point in our DFT code, with a search for lower electronic states (168 atoms): 33 s on one H200.", "rev-vdW-DF2 single points on 4 structures in our DFT code, with a search for lower electronic states (172 atoms): 399 s on 16 vCPUs (AMD EPYC 9755).", "RPBE single points on 4 structures in our DFT code, with a search for lower electronic states (172 atoms): 368 s on 16 vCPUs (Intel Xeon).", "HSE06-D3(BJ) single points on 4 structures in our DFT code, with a search for lower electronic states (172 atoms): 62 s on one H100.", "ωB97M-V single points on 4 structures in our DFT code, with a search for lower electronic states (172 atoms): 132 s on one H100.", "r²SCAN+rVV10 force constants by finite differences in our DFT code, 5 runs (168 to 172 atoms): 738 to 2,185 s each on 16 vCPUs (AMD EPYC, AMD EPYC 9755, Intel Xeon).", "r²SCAN+rVV10 force constants by finite differences in our DFT code, 2 runs (3 to 4 atoms): 44 to 64 s each on 8 vCPUs (AMD EPYC, Intel Xeon)."]}